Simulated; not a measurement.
{"formula": "KRhF5", "space_group": "Imma", "property": "relaxed structure and formation energy", "method": {"name": "r²SCAN", "program": "dft", "known_error": "On oxides and halides in our tests, it missed measured formation enthalpies by 0.07 eV per atom and volumes by 1% on average. Its competing phases and elements may have used any of our builds. Put on one zero, their energies agreed within 0.13 meV per atom in nine of ten, but about one magnetic run in fifty ended in another state."}, "notes": ["A learned potential took the relaxation's first steps, and DFT finished it. No distortion of lower symmetry was looked for, except any that an order of spins or orbitals brings, so the crystal may be unstable against one.", "The hull is built from a list of measured and predicted phases of these elements, in the same method. Most of those were relaxed by a learned potential and then loosely by DFT, which in a few left the potential's cell as it was.", "In our tests the cohesive energies of 22 transition metals missed by 0.4 eV per atom on average, and a compound carries its elements' errors in proportion.", "A label such as F1 counts that element's sites, in the structure's order.", "The formation energy is relative to bcc K, fcc Rh and F₂ molecules.", "The calculation leaves out spin–orbit coupling, which is strong on Rh, and can change or remove the moments, and with them the order and any gap.", "r²SCAN can choose the wrong magnetic order, or give one to a crystal that really has none."], "caution": "Some of these results are doubtful; see the notes after them.", "values": {"formation_energy_eV_per_atom": -2.182, "energy_above_hull_meV_per_atom": 15, "cohesive_energy_eV_per_atom": 3.71, "band_gap_eV": 0.9, "gap_is_direct": false, "least_direct_gap_eV": 0.93, "density_g_per_cm3": 3.52, "volume_Å3_per_atom": 15.98, "magnetic_order": "antiferromagnetic", "kind_of_order_is_decided_in_this_method": true, "net_moment_μB_per_formula_unit": 0.0, "dimensions_of_bonding": 3, "is_polar": false, "nearest_neighbours_Å": {"Rh–F": 1.89, "K–F": 2.67}, "neighbours": {"K": "9 F at 2.67 to 2.92 Å", "Rh": "6 F (4 at 1.89 and 2 at 1.98 Å) [RhF₆ octahedron, angles 83 to 97°]", "F1": "2 Rh at 1.98 Å (140° apart) and 1 K at 2.92 Å", "F2": "1 Rh at 1.89 Å and 2 K at 2.75 Å", "F3": "1 Rh at 1.89 Å and 2 K at 2.67 and 2.88 Å"}, "shortest_distances_of_other_pairs_Å": {"Rh–Rh": 3.73, "K–K": 3.76}, "lowest_mixture_of_other_formulas": [{"formula": "K2RhF6", "space_group": "P-3m1", "share_of_atoms": 0.429, "formation_energy_eV_per_atom": -2.457, "structure_is_from": "the Materials Project"}, {"formula": "KRhF6", "space_group": "R-3", "share_of_atoms": 0.381, "formation_energy_eV_per_atom": -2.065, "structure_is_from": "the Materials Project"}, {"formula": "RhF3", "space_group": "R-3c", "share_of_atoms": 0.191, "formation_energy_eV_per_atom": -1.811, "structure_is_from": "the Materials Project"}], "energy_above_that_mixture_meV_per_atom": 3}, "structure": {"cell": {"a": 7.459, "b": 7.807, "c": 7.681}, "sites": [["K", "4e", 0, 0.25, 0.7186], ["Rh", "4c", 0.25, 0.25, 0.25], ["F", "4e", 0, 0.25, 0.338], ["F", "8g", 0.25, 0.0077, 0.25], ["F", "8i", 0.194, 0.25, 0.0105]], "relaxed_in": "r²SCAN", "before_relaxation": {"source": "a calculated one from the Alexandria database", "space_group": "Imma", "cell": {"a": 7.593, "b": 7.951, "c": 7.85}, "sites": [["K", "4e", 0, 0.25, 0.721], ["Rh", "4c", 0.25, 0.25, 0.25], ["F", "4e", 0, 0.25, 0.3369], ["F", "8g", 0.25, 0.0077, 0.25], ["F", "8i", 0.196, 0.25, 0.0107]]}}, "notes_on_the_results": {"notes": ["Through its 6 F, Rh shares corners with 2 Rh (Rh–F–Rh 140°). That count leaves out K.", "The crystal lies 15 meV per atom above another structure of this formula, one built by analogy in space group P2_12_12_1. That structure has a formation energy of −2.197 eV per atom and 14.2 Å³ per atom, and is listed with 28 atoms in its primitive cell. On its own mesh of k-points, that structure's gap is 0.5 eV in r²SCAN (a full calculation may find another magnetic order, and a gap that differs by about 1 eV).", "The relaxed crystal is itself among the listed phases, one from Alexandria.", "The band gap is indirect, from the zone-boundary point k = (0, 1, 0) to the zone-boundary point k = (0, 0.5, 0.5). The least direct gap lies at a point near k = (0, 0, 0.53). Here k is in the reciprocal axes of the conventional cell.", "Without a U, the gap in r²SCAN of a compound with moments on an open d shell can be several times too narrow."]}, "run_times": {"relaxation_and_ground_state": ["The learned potential PET-MAD, first guess at the structure, which DFT may not use (14 atoms): 14 s on 4 vCPUs (AMD EPYC).", "r²SCAN single point, 6 runs (14 atoms): from 8 s (4×4×4 k-mesh, light settings) to 16 s (4×4×4 k-mesh, spin-polarised, light settings) on 4 vCPUs (Intel Xeon), summing to 73 s.", "r²SCAN single point, 9 runs (spin-polarised): from 4 s (28 atoms, 32 k-points, light settings) to 23 s (56 atoms, 18 k-points, light settings) on 16 vCPUs, summing to 1.8 min.", "r²SCAN relaxation (14 atoms, 96 k-points, spin-polarised, 6 steps): 6 s on 16 vCPUs (AMD EPYC).", "r²SCAN single point with band energies, 2 runs (14 atoms, 192 k-points, spin-polarised): 14 s (bands at 23 k-points) and 15 s (bands at 173 k-points) on 16 vCPUs.", "Together these used 43 vCPU-minutes."]}}